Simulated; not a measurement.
{"formula": "Ba3Sc4O9", "space_group": "R-3m", "property": "lattice thermal conductivity", "of": {"temperature_K": 300}, "method": {"name": "harmonic phonons by finite displacements in r²SCAN", "program": "Our DFT code for the forces and phonopy 4.13 for the interpolation, with our own scripts for the force constants and sums", "known_error": "In our tests of r²SCAN, 11 of 136 crystals with a measured structure had an imaginary mode, and in 7 crystals whose lowest mode was at 20i to 73i cm⁻¹, VASP's lay within 9 cm⁻¹ of it."}, "notes": ["Wavevectors q are in the reciprocal axes of the conventional cell.", "The remaining notes are on the crystal's structure and ground state.", "The gap in r²SCAN is typically 20 to 30% too narrow, by our tests."], "caution": "Some of these results are doubtful; see the notes after them.", "values": {"conductivity_W_per_m_K": null}, "structure": {"cell": {"a": 5.789, "c": 23.816}, "sites": [["Ba", "3a", 0, 0, 0], ["Ba", "6c", 0, 0, 0.4211], ["Sc", "6c", 0, 0, 0.1577], ["Sc", "6c", 0, 0, 0.2821], ["O", "9e", 0.5, 0, 0], ["O", "18h", 0.1614, 0.8386, 0.7769]], "relaxed_in": "r²SCAN", "starting_structure": "a calculated one, made by putting other elements into a structure from the Materials Project or the Crystallography Open Database and relaxing it with the learned potential PET-OMat"}, "ground_state": {"method": "r²SCAN", "program": "our DFT code", "energy_above_hull_meV_per_atom": 0, "magnetic_order": "none"}, "notes_on_the_results": {"notes": ["No conductivity was calculated, since the Boltzmann equation needs every phonon to be real.", "There are imaginary modes at 2 of the 4 wavevectors that were calculated. The lowest calculated mode is 87i cm⁻¹ at q = (0, 0, 3/2). It has 100% of its kinetic energy on O, and moves the atoms mostly perpendicular to c. O moves furthest. So the crystal would distort at 0 K, unless zero-point motion prevents it. Heat can make such a structure stable, which harmonic phonons can't show."]}, "run_times": {"this_property": ["Our DFT code, r²SCAN single point, 17 runs (16 atoms, 4×4×4 k-mesh): 8 to 22 s each on 4 vCPUs (AMD EPYC), summing to 5.3 min.", "Our DFT code, r²SCAN single point, 38 runs (32 atoms, 32 k-points): 11 to 32 s each on 16 vCPUs, summing to 10 min.", "Our DFT code, r²SCAN DFPT permittivity and Born charges with their ground state (16 atoms, 49 k-points, 49-point k-mesh for the density and further k-points of its own for the field's response): 9 s on 16 vCPUs (AMD EPYC).", "phonopy, phonon spectrum and thermal properties from given force constants (16 atoms): 4 s on 4 vCPUs (AMD EPYC).", "phonopy, phonon density of states from given force constants (16 atoms): 6 s on 4 vCPUs (Intel Xeon).", "Together these used 3.1 vCPU-hours."]}}